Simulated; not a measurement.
{"formula": "TcO(SO4)", "space_group": "C2/c", "property": "relaxed structure and formation energy", "method": {"name": "r²SCAN", "program": "dft", "known_error": "On oxides and halides in our tests, it missed measured formation enthalpies by 0.07 eV per atom and volumes by 1% on average. Its competing phases and elements may have used any of our builds. Put on one zero, their energies agreed within 0.13 meV per atom in nine of ten, but about one magnetic run in fifty ended in another state."}, "notes": ["A learned potential took the relaxation's first steps, and DFT finished it. No distortion of lower symmetry was looked for, except any that an order of spins or orbitals brings, so the crystal may be unstable against one.", "The hull is built from a list of measured and predicted phases of these elements, in the same method. Most of those were relaxed by a learned potential and then loosely by DFT, which in a few left the potential's cell as it was.", "In our tests the cohesive energies of 22 transition metals missed by 0.4 eV per atom on average, and a compound carries its elements' errors in proportion.", "The density takes Tc's mass number as 98.", "A label such as Tc1 counts that element's sites, in the structure's order.", "The formation energy is relative to hcp Tc, orthorhombic S₈ and O₂ molecules.", "Our list of phases has no other structure of this formula, so none was compared.", "Technetium has no stable isotope, so this crystal is radioactive.", "r²SCAN can choose the wrong magnetic order, or give one to a crystal that really has none."], "caution": "Some of these results are doubtful; see the notes after them.", "values": {"formation_energy_eV_per_atom": -1.44, "energy_above_hull_meV_per_atom": 0, "cohesive_energy_eV_per_atom": 4.79, "band_gap_eV": 0.6, "gap_is_direct": true, "least_direct_gap_eV": 0.6, "density_g_per_cm3": 4.06, "volume_Å3_per_atom": 12.26, "magnetic_order": "ferrimagnetic", "kind_of_order_is_decided_in_this_method": true, "net_moment_μB_per_formula_unit": 0.0, "dimensions_of_bonding": 3, "is_polar": false, "nearest_neighbours_Å": {"S–O": 1.45, "Tc–O": 1.82}, "neighbours": {"Tc1": "6 O (2 at 1.89 and 4 at 2.05 Å) [TcO₆ octahedron]", "Tc2": "6 O (2 at 1.82, 2 at 2.06 and 2 at 2.14 Å, the nearest two 98° apart) [TcO₆ octahedron, uneven bonds, angles 83 to 98°]", "S": "4 O (1 at 1.45, 2 at 1.48 and 1 at 1.49 Å)", "O1, O2, O4 and O5": "1 S at 1.45 to 1.49 Å and 1 Tc at 2.05 to 2.14 Å (S–O–Tc 134 to 151°)", "O3": "2 Tc at 1.82 and 1.89 Å (151° apart)"}, "shortest_distances_of_other_pairs_Å": {"Tc–Tc": 3.59}, "lowest_mixture_of_other_formulas": [{"formula": "Tc(SO4)2", "space_group": "C2/c", "share_of_atoms": 0.786, "formation_energy_eV_per_atom": -1.323, "structure_is_from": "Alexandria"}, {"formula": "TcO2", "space_group": "P2_1/c", "share_of_atoms": 0.214, "formation_energy_eV_per_atom": -1.667, "structure_is_from": "the Materials Project"}], "energy_above_that_mixture_meV_per_atom": -43}, "structure": {"cell": {"a": 5.144, "b": 13.869, "c": 9.625, "beta": 88.92}, "sites": [["Tc", "4c", 0.25, 0.25, 0], ["Tc", "4e", 0, 0.583, 0.25], ["S", "8f", 0.2387, 0.1096, 0.5662], ["O", "8f", 0.0272, 0.147, 0.9076], ["O", "8f", 0.075, 0.3101, 0.409], ["O", "8f", 0.197, 0.3309, 0.8451], ["O", "8f", 0.2244, 0.4673, 0.3338], ["O", "8f", 0.2569, 0.0721, 0.4222]], "relaxed_in": "r²SCAN", "before_relaxation": {"source": "a guess, made by putting other elements into another crystal's structure, and relaxing or resizing it with learned potentials", "space_group": "C2/c", "cell": {"a": 5.18, "b": 13.774, "c": 9.526, "beta": 90.42}, "sites": [["Tc", "4c", 0.25, 0.25, 0], ["Tc", "4e", 0, 0.5839, 0.25], ["S", "8f", 0.2339, 0.1098, 0.5638], ["O", "8f", 0.0329, 0.141, 0.9056], ["O", "8f", 0.0865, 0.3088, 0.4083], ["O", "8f", 0.179, 0.328, 0.8514], ["O", "8f", 0.2147, 0.4713, 0.3408], ["O", "8f", 0.2415, 0.0766, 0.4151]]}}, "notes_on_the_results": {"notes": ["Through its 6 O, each Tc shares corners with 2 Tc (Tc–O–Tc 151°) and 4 S. Through its 4 O, S shares corners with 4 Tc.", "The band gap is direct, at Γ. Both edges of the gap belong to the spin of the negative moments.", "Without a U, the gap in r²SCAN of a compound with moments on an open d shell can be several times too narrow."]}, "run_times": {"relaxation_and_ground_state": ["The learned potential PET-MAD, first guess at the structure, which DFT may not use (28 atoms): 18 s on 4 vCPUs (AMD EPYC).", "r²SCAN single point, 18 runs: from 7 s (28 atoms, 72 k-points, spin-polarised, light settings) to 2.2 min (56 atoms, 60 k-points, spin-polarised) on 16 vCPUs, summing to 12 min.", "r²SCAN relaxation, 3 runs (spin-polarised, 8 steps): from 86 s to 2.4 min (both of those: 28 atoms, 108 k-points) on 16 vCPUs (Intel Xeon), summing to 5.9 min.", "r²SCAN single point with band energies, 2 runs (28 atoms, 108 k-points, spin-polarised): 27 s (bands at 10 k-points) and 55 s (bands at 111 k-points) on 16 vCPUs (Intel Xeon).", "Together these used 5.1 vCPU-hours."]}}